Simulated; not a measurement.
{"formula": "TiAl2", "space_group": "Cmmm", "property": "optical response and colour of a metal", "method": {"name": "r²SCAN", "program": "dft", "known_error": "In our tests on 21 metals, its reflectance near 633 nm missed the measured one by 4 percentage points in the median, but by 19 to 28 in copper, TiN and AuAl₂, and in an earlier test by 38 in VN."}, "notes": ["The spectrum is that of independent particles, without local fields or spin–orbit coupling. The free electrons' damping isn't calculated, but taken as 0.1 eV. The transitions between bands are smeared by 0.1 eV, and their lifetimes, which would smooth peaks and dips, are left out.", "A reflectance is a flat surface's at normal incidence, and the colour is that of its mirror reflection in daylight. They and ε are means over polarisations. The film is free-standing and has that mean ε, and the sunlight is AM1.5G. The sphere is far smaller than the wavelength, and a value for a range is a mean over photon energy.", "The lowest plasmon is taken as the first energy at which ε₁ rises through zero with an ε₂ under 2, or under 5 if that zero is sharp. The strongest peak of energy loss can lie far higher. Over 8 eV ε₁ often grazes zero, so the plasmon can be many eV wide, and another zero could have counted. Its energy hasn't been tested against measurement."], "values": {"unscreened_plasma_energy_of_free_electrons_eV": 3.61, "least_unscreened_plasma_energy_over_polarisations_eV": 3.11, "polarisation_of_plasmon_and_onset": "along a", "lowest_plasmon_eV": 16.77, "interband_onset_eV": null, "reflectance_percent": {"450 nm": 48, "550 nm": 56, "633 nm": 57, "650 nm": 57}, "permittivity_at_633_nm": {"ε1": 0.05, "ε2": 24}, "interband_ε2": {"0.5 eV": 59, "0.75 eV": 49, "1 eV": 33, "1.25 eV": 24, "1.5 eV": 23, "2 eV": 23, "3 eV": 14, "5 eV": 16}, "colour_CIELAB": {"L*": 79, "a*": -1, "b*": 7, "C*": 8}, "sunlight_absorbed_by_an_opaque_piece_percent": 43, "daylight_through_a_10_nm_film_percent": 22, "width_of_hyperbolic_range_eV": 0.0, "absorption_of_a_small_sphere_in_water_um2_per_um3": {"400 to 700 nm": 15, "700 to 1350 nm": 5.2}, "mean_interband_ε2_from_800_to_2500_nm": 36}, "structure": {"cell": {"a": 3.915, "b": 12.065, "c": 3.992}, "sites": [["Ti", "4i", 0, 0.3436, 0], ["Al", "2a", 0, 0, 0], ["Al", "2c", 0.5, 0, 0.5], ["Al", "4j", 0, 0.1725, 0.5]], "relaxed_in": "r²SCAN", "starting_structure": "a measured one from the Crystallography Open Database"}, "ground_state": {"method": "r²SCAN", "program": "dft", "energy_above_hull_meV_per_atom": 0, "magnetic_order": "none"}, "notes_on_the_results": {"notes": ["The free electrons' plasma energy is 3.61 eV (4.2 along a, 3.5 along b and 3.1 along c). The plasmon is given for light polarised along a, where the crystal conducts best. That polarisation's ε₁ first rises through zero at 1.15 eV, but with an ε₂ of 23 that is too damped to count as a plasmon. The lowest zero that is sharp, or has little loss, is the plasmon at 16.77 eV.", "Up to 8 eV, the mean ε₂ of the transitions between bands has a local peak of 16 at 5.0 eV. For light polarised along a, the ε₂ of the transitions between bands is already over 1 at 0.3 eV, the lowest energy that is looked at, so no onset is given. A clear window, in which it stays under 1 just above the plasmon, is looked for only where the plasmon lies under 5 eV.", "At 633 nm, by axis, ε is −4.1 + 23i along a, −4.7 + 25i along b and 9.0 + 23i along c. Depending on the polarisation, it reflects 60% along a, 61% along b and 52% along c, a contrast of 9 points.", "The absorption of a small sphere of it in water has no strong, clear peak between 0.5 and 5 eV, but rises to 31 μm² per μm³ by 5 eV. The sphere's plasmon needs ε₁ near −3.5 and a small ε₂.", "From 1.72 eV to 3.88 eV, ε₁ is negative for one polarisation and positive for another, and that is the widest of several such stretches. But to count as hyperbolic it has to be larger in size than ε₂ in both, and no such range is 0.05 eV wide. Within that stretch it comes nearest at 2.17 eV, where ε is −4.0 + 18i along a, −5.4 + 20i along b and 6.9 + 24i along c."]}, "run_times": {"this_property": ["r²SCAN single point with independent-particle optics (6 atoms, 648 k-points, 39 empty bands): 4.7 min on 4 vCPUs (Intel Xeon)."]}}